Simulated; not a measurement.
{"formula": "KAgO", "space_group": "I4/mmm", "property": "point defect", "of": {"defect": "C on O's site"}, "method": {"name": "HSE06 supercell at one k-point, with the atoms held where r²SCAN left them after a search in PBEsol, and corrected for its size", "program": "VASP 6.6.1, with our DFT code for the band gap and the permittivities, and pydefect 0.10.1 for the correction"}, "notes": ["Charges from +2 to −2 were calculated, in a supercell of 48 atoms whose images lie 10.9 Å apart. There, at one mean-value k-point, away from Γ, VASP relaxed 17 defect structures with PBEsol, and then, with r²SCAN, the best at each charge that the defect held. A relaxation stops, often at its first step in the second functional, once it is predicted to gain under 4 meV more in the first or 8 meV in the second, and that gain is counted. One that runs out of steps may have up to 50 meV left. The size correction (after Kumagai and Oba) uses a static permittivity of 5.0 to 6.3 by axis.", "The remaining notes are on the crystal's structure and ground state.", "r²SCAN puts Cu's and Ag's filled d levels too high, so such a compound's gap is typically 0.8 to 1.5 eV too narrow, and can close."], "caution": "Some of these results are doubtful; see the notes after them.", "structure": {"cell": {"a": 9.837, "c": 5.447}, "sites": [["K", "8i", 0.3213, 0, 0], ["Ag", "8h", 0.3513, 0.3513, 0], ["O", "8j", 0.2049, 0.5, 0]], "relaxed_in": "r²SCAN", "starting_structure": "a measured one from the Crystallography Open Database"}, "values": {"stable_charges": null, "transition_levels": null}, "ground_state": {"method": "r²SCAN", "program": "our DFT code", "energy_above_hull_meV_per_atom": 0, "magnetic_order": "none"}, "notes_on_the_results": {"notes": ["VASP then ran HSE06 on four of the defect's structures and on the perfect cell, with the atoms held. Those are the states that were stable in r²SCAN or might become so, and the hybrid hasn't tested any other charge. The valence-band top is the perfect cell's highest level, moved by r²SCAN's step from its k-point to the true top, and the gap of 2.9 eV is HSE06's by our DFT code.", "Its levels in HSE06 aren't settled, since not every run finished soundly.", "Counting from the valence-band top, the study from r²SCAN's energies, in the same gap, has (+2/+1) at 0.07 eV; (+1/0) at 1.66 eV; (0/−1) at 2.30 eV.", "These further numbers aren't settled. By HSE06's own states, at +1, 0 and −1, (+1/0) lies 1.27 eV below the conduction-band bottom, and (0/−1) lies 0.49 eV below the conduction-band bottom."], "on_the_method": {"known_error": "Only two deep acceptors' levels were checked, which were 0.06 and 0.13 eV deeper than measured."}}, "run_times": {"this_property": ["Our DFT code, r²SCAN single point (12 atoms, 45 k-points): 5 s on 4 vCPUs (Intel Xeon).", "Our DFT code, HSE06 single point with band energies (12 atoms, 45 k-points, bands at 2 k-points): 47 s on 16 vCPUs (Intel Xeon).", "Our DFT code, r²SCAN single point with band energies (12 atoms, 81 k-points, bands at 4 k-points): 7 s on 4 vCPUs (Intel Xeon).", "Our DFT code, r²SCAN DFPT Γ-point phonons, permittivity and Born charges with their ground state (12 atoms, 81 k-points, further k-points of its own for the field's response): 36 s on 16 vCPUs (AMD EPYC).", "pydefect, finite-size charge corrections, 18 runs: 1 to 3 s each on 4 vCPUs, summing to 31 s.", "Its runs, timed or not, include those on the perfect crystal, and the semilocal search for the defect's structures."]}}